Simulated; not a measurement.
{"series": "Permittivity and gap: perovskite ATiO₃, as a (110) film clamped to the lattice of SrRuO₃", "what_changes": "A", "about": "These values are gathered from the members' own records, and the series may have further members that aren't given here. A pair of members is compared in the methods that have both. The methods disagree on it if two put it in opposite orders, each by more than any stated margin, and it's otherwise too close to tell if one is within that margin. Signs are counted likewise. A percentage is null where the mean size is within the margin. Agreement between methods doesn't show that they're right.", "quantities": [{"quantity": "1000 over the static permittivity normal to the film", "methods_and_checks": [{"for": ["Ba"], "about": "DFT in VASP at 0 K, in small ordered cells, from structures that the learned potential PET-MAD proposed. Each functional has its own relaxations. A ferroelectric cell's permittivity is that of one frozen domain. So a dopant or strain that makes it more polar can lower it here, and yet raise it at room temperature, by bringing the Curie point nearer. No such permittivity has a check against measurements. Of the checks against measurements that bear on such cells, r²SCAN+rVV10 passed 2 and missed 3, as the members' records say."}, {"for": ["Ca"], "about": "DFT in VASP at 0 K, in small ordered cells, from structures that the learned potential PET-MAD proposed. Each functional has its own relaxations. A ferroelectric cell's permittivity is that of one frozen domain. So a dopant or strain that makes it more polar can lower it here, and yet raise it at room temperature, by bringing the Curie point nearer. No such permittivity has a check against measurements. Of the checks against measurements that bear on such cells, r²SCAN+rVV10 passed 2 and missed 3, as the members' records say. Undoped CaTiO₃'s permittivity in r²SCAN+rVV10 is about 290 to 590 along its axes, against a measured 170 at room temperature (quoted by Železný and others)."}, {"for": ["Sr"], "about": "DFT in VASP at 0 K, in small ordered cells, from structures that the learned potential PET-MAD proposed. Each functional has its own relaxations. A ferroelectric cell's permittivity is that of one frozen domain. So a dopant or strain that makes it more polar can lower it here, and yet raise it at room temperature, by bringing the Curie point nearer. No such permittivity has a check against measurements. Of the checks against measurements that bear on such cells, r²SCAN+rVV10 passed 2 and missed 3, as the members' records say. Undoped SrTiO₃ is slightly ferroelectric here in r²SCAN+rVV10 and PBEsol, but not in the LDA, so a change that undoes this can raise its permittivity. The real crystal isn't polar even when cold, because of its ions' quantum motion, which is left out here."}], "members": [{"member": "Ba", "note": "By formal charges, its ions' shifts give a polarisation in µC/cm² of 20.8 in r²SCAN+rVV10, 20.4 in PBEsol and 15.6 in the LDA. Its own record lists a doubt.", "r²SCAN+rVV10": 28.0, "PBEsol": 24.3, "LDA": 15.4}, {"member": "Ca", "note": "By formal charges, its ions' shifts give a polarisation in µC/cm² of 17.1 in r²SCAN+rVV10, 17.7 in PBEsol and 14.7 in the LDA. Its own record lists a doubt.", "r²SCAN+rVV10": 5.7, "PBEsol": 5.4, "LDA": 7.2}, {"member": "Sr", "note": "By formal charges, its ions' shifts give a polarisation in µC/cm² of 11 in r²SCAN+rVV10, 14.3 in PBEsol and 2.9 in the LDA. Its own record lists a doubt.", "r²SCAN+rVV10": 2.5, "PBEsol": 5.0, "LDA": 0.7}], "agreement": {"margin": 0.4, "all methods": {"on_each_member's_sign": {"agree": 3, "disagree": 0}, "on_each_pair's_order": {"agree": 2, "disagree": 0, "too_close_to_tell": 1}}, "PBEsol against r²SCAN+rVV10": {"on_each_member's_sign": {"agree": 3, "disagree": 0}, "on_each_pair's_order": {"agree": 2, "disagree": 0, "too_close_to_tell": 1}, "mean_difference": -0.5, "mean_absolute_difference_as_percent_of_the_mean_size": 18.0, "mean_absolute_difference_in_changes_between_members_as_percent_of_their_mean_size": 24.3}, "LDA against r²SCAN+rVV10": {"on_each_member's_sign": {"agree": 3, "disagree": 0}, "on_each_pair's_order": {"agree": 3, "disagree": 0}, "mean_difference": -4.3, "mean_absolute_difference_as_percent_of_the_mean_size": 43.9, "mean_absolute_difference_in_changes_between_members_as_percent_of_their_mean_size": 55.3}}}, {"quantity": "1000 over the mean static permittivity", "methods_and_checks": [{"for": ["Ba"], "about": "DFT in VASP at 0 K, in small ordered cells, from structures that the learned potential PET-MAD proposed. Each functional has its own relaxations. A ferroelectric cell's permittivity is that of one frozen domain. So a dopant or strain that makes it more polar can lower it here, and yet raise it at room temperature, by bringing the Curie point nearer. No such permittivity has a check against measurements. Of the checks against measurements that bear on such cells, r²SCAN+rVV10 passed 2 and missed 3, as the members' records say."}, {"for": ["Ca"], "about": "DFT in VASP at 0 K, in small ordered cells, from structures that the learned potential PET-MAD proposed. Each functional has its own relaxations. A ferroelectric cell's permittivity is that of one frozen domain. So a dopant or strain that makes it more polar can lower it here, and yet raise it at room temperature, by bringing the Curie point nearer. No such permittivity has a check against measurements. Of the checks against measurements that bear on such cells, r²SCAN+rVV10 passed 2 and missed 3, as the members' records say. Undoped CaTiO₃'s permittivity in r²SCAN+rVV10 is about 290 to 590 along its axes, against a measured 170 at room temperature (quoted by Železný and others)."}, {"for": ["Sr"], "about": "DFT in VASP at 0 K, in small ordered cells, from structures that the learned potential PET-MAD proposed. Each functional has its own relaxations. A ferroelectric cell's permittivity is that of one frozen domain. So a dopant or strain that makes it more polar can lower it here, and yet raise it at room temperature, by bringing the Curie point nearer. No such permittivity has a check against measurements. Of the checks against measurements that bear on such cells, r²SCAN+rVV10 passed 2 and missed 3, as the members' records say. Undoped SrTiO₃ is slightly ferroelectric here in r²SCAN+rVV10 and PBEsol, but not in the LDA, so a change that undoes this can raise its permittivity. The real crystal isn't polar even when cold, because of its ions' quantum motion, which is left out here."}], "members": [{"member": "Ba", "note": "By formal charges, its ions' shifts give a polarisation in µC/cm² of 20.8 in r²SCAN+rVV10, 20.4 in PBEsol and 15.6 in the LDA. Its own record lists a doubt.", "r²SCAN+rVV10": 12.5, "PBEsol": 11.4, "LDA": 11.4}, {"member": "Ca", "note": "By formal charges, its ions' shifts give a polarisation in µC/cm² of 17.1 in r²SCAN+rVV10, 17.7 in PBEsol and 14.7 in the LDA. Its own record lists a doubt.", "r²SCAN+rVV10": 6.5, "PBEsol": 6.7, "LDA": 8.4}, {"member": "Sr", "note": "By formal charges, its ions' shifts give a polarisation in µC/cm² of 11 in r²SCAN+rVV10, 14.3 in PBEsol and 2.9 in the LDA. Its own record lists a doubt.", "r²SCAN+rVV10": 2.5, "PBEsol": 4.4, "LDA": 1.0}], "agreement": {"margin": 0.4, "all methods": {"on_each_member's_sign": {"agree": 3, "disagree": 0}, "on_each_pair's_order": {"agree": 3, "disagree": 0}}, "PBEsol against r²SCAN+rVV10": {"on_each_member's_sign": {"agree": 3, "disagree": 0}, "on_each_pair's_order": {"agree": 3, "disagree": 0}, "mean_difference": 0.333, "mean_absolute_difference_as_percent_of_the_mean_size": 14.9, "mean_absolute_difference_in_changes_between_members_as_percent_of_their_mean_size": 30.0}, "LDA against r²SCAN+rVV10": {"on_each_member's_sign": {"agree": 3, "disagree": 0}, "on_each_pair's_order": {"agree": 3, "disagree": 0}, "mean_difference": -0.233, "mean_absolute_difference_as_percent_of_the_mean_size": 20.9, "mean_absolute_difference_in_changes_between_members_as_percent_of_their_mean_size": 34.0}}}, {"quantity": "the permittivity between fields of ±1 MV/cm normal to the film", "methods_and_checks": ["DFT in VASP at 0 K, in small ordered cells, from structures that the learned potential PET-MAD proposed. Each functional has its own relaxations. Of the checks against measurements that bear on such cells, r²SCAN+rVV10 passed none and missed 1, as the members' records say."], "members": [{"member": "Ba", "note": "Its own record lists a doubt.", "r²SCAN+rVV10": 35.8, "PBEsol": 41.7, "LDA": 77.3}, {"member": "Ca", "note": "Its own record lists a doubt.", "r²SCAN+rVV10": 165.0, "PBEsol": 177.0, "LDA": 129.0}, {"member": "Sr", "note": "The field switches it in every functional. Its own record lists a doubt.", "r²SCAN+rVV10": 278.0, "PBEsol": 304.0, "LDA": 245.0}], "agreement": {"margin": 7.3, "all methods": {"on_each_member's_sign": {"agree": 3, "disagree": 0}, "on_each_pair's_order": {"agree": 3, "disagree": 0}}, "PBEsol against r²SCAN+rVV10": {"on_each_member's_sign": {"agree": 3, "disagree": 0}, "on_each_pair's_order": {"agree": 3, "disagree": 0}, "mean_difference": 14.6, "mean_absolute_difference_as_percent_of_the_mean_size": 9.2, "mean_absolute_difference_in_changes_between_members_as_percent_of_their_mean_size": 8.3}, "LDA against r²SCAN+rVV10": {"on_each_member's_sign": {"agree": 3, "disagree": 0}, "on_each_pair's_order": {"agree": 3, "disagree": 0}, "mean_difference": -9.17, "mean_absolute_difference_as_percent_of_the_mean_size": 23.1, "mean_absolute_difference_in_changes_between_members_as_percent_of_their_mean_size": 32.0}}}, {"quantity": "the gap, in eV", "methods_and_checks": ["DFT in VASP at 0 K, in small ordered cells, from structures that the learned potential PET-MAD proposed. Each functional has its own relaxations, but for the hybrids and any G₀W₀, which are on the r²SCAN+rVV10 structures. Of the checks against measurements that bear on such cells, HSE06 passed 1 and missed none, as the members' records say."], "members": [{"member": "Ba", "note": "Its own record lists a doubt.", "r²SCAN+rVV10": 2.44, "PBEsol": 2.03, "LDA": 1.91, "HSE06": 3.55, "dielectric-dependent hybrid": 3.5}, {"member": "Ca", "note": "Its own record lists a doubt.", "r²SCAN+rVV10": 3.0, "PBEsol": 2.62, "LDA": 2.59, "HSE06": 4.18, "dielectric-dependent hybrid": 4.14}, {"member": "Sr", "note": "Its own record lists a doubt.", "r²SCAN+rVV10": 2.39, "PBEsol": 2.12, "LDA": 1.98, "HSE06": 3.51, "dielectric-dependent hybrid": 3.45}], "agreement": {"margin": 0.02, "all methods": {"on_each_member's_sign": {"agree": 3, "disagree": 0}, "on_each_pair's_order": {"agree": 2, "disagree": 1}}, "PBEsol against r²SCAN+rVV10": {"on_each_member's_sign": {"agree": 3, "disagree": 0}, "on_each_pair's_order": {"agree": 2, "disagree": 1}, "mean_difference": -0.353, "mean_absolute_difference_as_percent_of_the_mean_size": 13.5, "mean_absolute_difference_in_changes_between_members_as_percent_of_their_mean_size": 23.0}, "LDA against r²SCAN+rVV10": {"on_each_member's_sign": {"agree": 3, "disagree": 0}, "on_each_pair's_order": {"agree": 2, "disagree": 1}, "mean_difference": -0.45, "mean_absolute_difference_as_percent_of_the_mean_size": 17.2, "mean_absolute_difference_in_changes_between_members_as_percent_of_their_mean_size": 19.7}, "HSE06 against r²SCAN+rVV10": {"on_each_member's_sign": {"agree": 3, "disagree": 0}, "on_each_pair's_order": {"agree": 3, "disagree": 0}, "mean_difference": 1.14, "mean_absolute_difference_as_percent_of_the_mean_size": 43.6, "mean_absolute_difference_in_changes_between_members_as_percent_of_their_mean_size": 11.5}, "dielectric-dependent hybrid against r²SCAN+rVV10": {"on_each_member's_sign": {"agree": 3, "disagree": 0}, "on_each_pair's_order": {"agree": 3, "disagree": 0}, "mean_difference": 1.09, "mean_absolute_difference_as_percent_of_the_mean_size": 41.6, "mean_absolute_difference_in_changes_between_members_as_percent_of_their_mean_size": 13.1}}}]}